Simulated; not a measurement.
{"formula": "C7H5F2NO2", "space_group": "P2_12_12_1", "property": "effective masses", "method": {"name": "r²SCAN+rVV10 without spin–orbit coupling or phonons, as the bare bands' conductivity masses, averaged over each edge's carriers at 300 K", "program": "The DFT code and BoltzTraP2 26.3.1"}, "notes": ["A carrier's mass is the harmonic mean over directions.", "The distance to the next band is the least at one k-point, among the states within 0.1 eV of the edge.", "A density-of-states mass gives the effective density of states at 300 K, and can lie under the conductivity mass where a band isn't parabolic.", "Values are capped at 50 mₑ. A heavier mass is only rough, and the interpolation's noise can make it far too light.", "Coordinates of k are in the reciprocal axes of the conventional cell.", "The remaining notes are on the crystal's structure and ground state.", "In a crystal of molecules, the gap in r²SCAN+rVV10 was typically 35 to 45% narrower than by G₀W₀ in our tests."], "caution": "The crystal's structure or ground state is in some doubt; see the notes after the results.", "values": {"electron_mass_mₑ": 6.6, "electron_masses_by_direction_mₑ": {"along b": 4.1, "along a": 4.8, "along c": "over 50"}, "electron_density_of_states_mass_mₑ": 9.2, "effective_density_of_conduction_states_at_300_K_per_cm3": 7e+20, "conduction_bottom_at": "zone-boundary point k = (0.5, 0.5, 0)", "distance_to_the_next_conduction_band_eV": 0.0, "hole_mass_mₑ": 18, "hole_masses_by_direction_mₑ": {"along a": 9.5, "along b": 23, "along c": 46}, "hole_density_of_states_mass_mₑ": 14, "effective_density_of_valence_states_at_300_K_per_cm3": 1.3e+21, "valence_top_at": "near k = (0, 0.37, 0)", "distance_to_the_next_valence_band_eV": 0.0}, "structure": {"cell": {"a": 5.053, "b": 5.439, "c": 23.953}, "sites": [["C", "4a", 0.0328, 0.1201, 0.1493], ["C", "4a", -0.0244, 0.4509, 0.3936], ["C", "4a", 0.1388, 0.7319, 0.8499], ["C", "4a", 0.1512, 0.6136, 0.3079], ["C", "4a", 0.1523, 0.5627, 0.8068], ["C", "4a", 0.1759, 0.2739, 0.3931], ["C", "4a", 0.2083, 0.1019, 0.4406], ["H", "4a", -0.044, 0.7401, 0.5148], ["H", "4a", -0.0164, 0.8689, 0.8505], ["H", "4a", 0.0124, 0.5641, 0.7725], ["H", "4a", 0.1674, 0.9659, 0.0728], ["H", "4a", 0.2001, 0.5738, 0.0473], ["O", "4a", 0.0683, 0.9617, 0.9574], ["O", "4a", 0.0017, 0.9183, 0.5166], ["N", "4a", -0.0141, 0.0199, 0.4641], ["F", "4a", 0.1338, 0.7812, 0.267], ["F", "4a", 0.2188, 0.2963, 0.15]], "relaxed_in": "r²SCAN+rVV10", "starting_structure": "a measured one from the Crystallography Open Database"}, "ground_state": {"method": "r²SCAN+rVV10", "program": "dft", "energy_above_hull_meV_per_atom": 380, "magnetic_order": "none"}, "notes_on_the_results": {"notes": ["Electrons, whose edge lies at the zone-boundary point k = (0.5, 0.5, 0): 4.10 mₑ along b, 4.85 along a and 460 along c, with a harmonic mean of 6.64. Their density-of-states mass, with all bands and valleys, is 9.16 mₑ. Four bands meet at the edge, to within 5 meV.", "The remaining notes are on the crystal's structure and ground state.", "The crystal's relaxation moved far from the starting structure.", "Its volume ends 10% smaller and its cell's c ends 9% shorter than in the measured structure from which it began. The calculation leaves out thermal and zero-point expansion."], "on_the_method": {"known_error": "We have no test on crystals of molecules or on bands as narrow as its electrons' and holes', whose masses depend strongly on the functional, and whose real carriers often hop as small polarons."}}, "run_times": {"this_property": ["r²SCAN+rVV10 single point with band energies, 5 runs (68 atoms, 18 k-points): from 9 s (bands at 2 k-points) to 5.9 min (bands at 320 k-points) on 16 vCPUs, summing to 11 min.", "BoltzTraP2, band interpolation and Boltzmann transport (68 atoms, 14 bands, 125 irreducible k-points): 3 s on 4 vCPUs (AMD EPYC).", "Together these used 2.9 vCPU-hours."]}}